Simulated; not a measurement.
{"formula": "Ag2CuPSe4", "space_group": "I-4", "property": "electric field gradients and quadrupole couplings", "method": {"name": "r²SCAN", "program": "dft", "known_error": "In our tests on 74 crystals, 83 quadrupole couplings of various elements lay typically 10% from the measured ones, and within 25% four times in five, though small ones can be far off."}, "notes": ["The gradients are for atoms at rest. Vzz is the tensor's principal value of largest size. A coupling is the size of eQVzz/h, for the isotope's tabulated quadrupole moment Q (Stone, IAEA, INDC(NDS)-0833, 2021). A site's number counts its element's sites in the structure's order.", "The remaining notes are on the crystal's structure and ground state.", "r²SCAN puts Cu's and Ag's filled d levels too high, so such a compound's gap is typically 0.6 to 1.1 eV too narrow, and can close."], "values": {"sites": {"Ag1": {"Vzz_1e21_V_per_m2": 1.15, "asymmetry": 0.0}, "Ag2": {"Vzz_1e21_V_per_m2": 9.98, "asymmetry": 0.0}, "Cu": {"Vzz_1e21_V_per_m2": -1.27, "asymmetry": 0.0, "Vzz_axis": "along c", "isotope": "63Cu", "quadrupole_coupling_size_MHz": 6.78, "highest_NQR_line_MHz": 3.39}, "P": {"Vzz_1e21_V_per_m2": 0.108, "asymmetry": 0.0}, "Se": {"Vzz_1e21_V_per_m2": 43.3, "asymmetry": 0.06}}}, "structure": {"cell": {"a": 5.94, "c": 10.573}, "sites": [["Ag", "2a", 0, 0, 0], ["Ag", "2c", 0, 0.5, 0.25], ["Cu", "2b", 0, 0, 0.5], ["P", "2d", 0, 0.5, 0.75], ["Se", "8g", 0.202, 0.2647, 0.6273]], "relaxed_in": "r²SCAN", "starting_structure": "a calculated one from the Alexandria database"}, "ground_state": {"method": "r²SCAN", "program": "dft", "energy_above_hull_meV_per_atom": 10, "magnetic_order": "none"}, "notes_on_the_results": {"notes": ["By Löwdin's projections, Cu's d orbitals hold 9.79 electrons, and dxy + dx²−y² − (dxz + dyz)/2 − dz² is −0.02, with z along the axis of Vzz. These counts move charge from anions to cations, so they compare only between sites with like neighbours, and to about 0.03 electron. A positive imbalance makes Vzz more positive, but uneven p orbitals, which aren't counted, often outweigh it."]}, "run_times": {"this_property": ["r²SCAN single point with electric field gradients (8 atoms, 200 k-points): 20 s on 4 vCPUs (Intel Xeon).", "r²SCAN single point (8 atoms, 200 k-points): 27 s on 4 vCPUs (Intel Xeon).", "Together these used 3.1 vCPU-minutes."]}}